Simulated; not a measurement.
{"formula": "CaPdAsO6", "space_group": "P312", "property": "electric field gradients and quadrupole couplings", "method": {"name": "r²SCAN", "program": "dft", "known_error": "In our tests on 74 crystals, none a known magnet or with a U, 83 quadrupole couplings lay typically 10% from the measured ones, but small ones can be far off, and in four salts with nearly degenerate d orbitals Fe's Mössbauer splittings were mostly 1.6 to 3 times too large."}, "notes": ["The gradients are for atoms at rest. Vzz is the tensor's principal value of largest size. A coupling is the size of eQVzz/h, for the isotope's tabulated quadrupole moment Q (Stone, IAEA, INDC(NDS)-0833, 2021).", "The gradients are those of the magnetic state, whose order, uneven filling of the orbitals or slight distortion can give a site a gradient or an asymmetry that the structure's symmetry forbids. Where it makes a site's atoms differ, the largest is given. An NQR line leaves out the hyperfine field of that order, which would split it.", "The remaining notes are on the crystal's structure and ground state.", "Without a U, r²SCAN can turn an insulating oxide or halide with moments into a metal.", "r²SCAN can give a metal moments that are too large, or that the real one lacks, and can choose the wrong order."], "caution": "Some of these results are doubtful; see the notes after them.", "structure": {"cell": {"a": 5.007, "c": 5.028}, "sites": [["Ca", "1a", 0, 0, 0], ["Pd", "1d", "1/3", "2/3", 0.5], ["As", "1f", "2/3", "1/3", 0.5], ["O", "6l", 0.3777, 0.0207, 0.7065]], "relaxed_in": "r²SCAN", "starting_structure": "a calculated one from the Alexandria database"}, "values": {"sites": {"Ca": {"Vzz_1e21_V_per_m2": -2.34, "asymmetry": 0.0, "isotope": "43Ca", "quadrupole_coupling_size_MHz": 2.3, "highest_NQR_line_MHz": 0.494}, "Pd": {"Vzz_1e21_V_per_m2": null}, "As": {"Vzz_1e21_V_per_m2": 2.24, "asymmetry": 0.0, "Vzz_axis": "along c", "isotope": "75As", "quadrupole_coupling_size_MHz": 16.9, "highest_NQR_line_MHz": 8.43}, "O": {"Vzz_1e21_V_per_m2": -9.78, "asymmetry": 0.85, "isotope": "17O", "quadrupole_coupling_size_MHz": 6.06, "highest_NQR_line_MHz": 1.64}}}, "ground_state": {"method": "r²SCAN", "program": "dft", "energy_above_hull_meV_per_atom": 93, "magnetic_order": "ferromagnetic"}, "notes_on_the_results": {"notes": ["In 10²¹ V/m², Vzz comes out as −1.8 (asymmetry 0.00) at Pd. That isn't given as a value, since it's what is left of large parts that cancel, on which our codes have disagreed.", "By Löwdin's projections, As's p orbital along the axis of Vzz holds 0.64 electrons, and the two across it 0.67 each on average. These counts move charge from anions to cations, so they compare only between sites with like neighbours, and to about 0.03 electron. In our tests an imbalance of under 0.2 electron followed the gradient poorly.", "At Ca and O, a coarser mesh of k-points may change the gradient by up to a quarter, or by 0.04 × 10²¹ V/m² where it is small.", "Where the asymmetry is near 1, Vzz's sign and axis say little.", "The remaining notes are on the crystal's structure and ground state.", "The Pd ions lie on a symmetry axis and, by a rough count from the net moment, may have their d level partly filled. Uniform strains that split it led to no clearly lower state, but no run started from a Jahn–Teller distortion that alternates from ion to ion. So r²SCAN could have missed a gap that needs such a distortion, or an order of the orbitals or charges."]}, "run_times": {"this_property": ["r²SCAN single point with electric field gradients, 2 runs (9 atoms, spin-polarised): 45 s (13×13×13 k-mesh) and 90 s (16×16×16 k-mesh) on 16 vCPUs (AMD EPYC).", "r²SCAN single point (9 atoms, 10×10×10 k-mesh, spin-polarised): 30 s on 16 vCPUs (AMD EPYC).", "Together these used 44 vCPU-minutes."]}}